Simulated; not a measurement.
{"formula": "CuInS2", "space_group": "P3m1", "property": "Bader charges", "method": {"name": "r²SCAN, with Bader's analysis of the density", "program": "our DFT code", "known_error": "In our tests on over 100 crystals, our DFT code's and VASP's mean charges of an element differed by 0.01 e in the median, and by about 0.3 e at most, in perchlorates, where our DFT code's match a calculation with all the electrons."}, "notes": ["A Bader charge is not an oxidation state: in a salt it's usually smaller, and in an alloy it also counts how the atoms share the space.", "Our own script averages the atoms' charges, and gives any maximum of the density on a bond between two like atoms of a non-metal or metalloid to those atoms.", "Electrons between the atoms, as in an electride, count as an atom's unless the density has a maximum there.", "The remaining notes are on the crystal's structure and ground state.", "r²SCAN puts Cu's and Ag's filled d levels too high, so such a compound's gap is typically 0.6 to 1.1 eV too narrow, and can close."], "values": {"mean_charges_e": {"Cu": 0.53, "In": 1.25, "S": -0.89}, "mean_basin_volumes_Å3": {"Cu": 14.3, "In": 19.1, "S": 25.9}}, "structure": {"cell": {"a": 3.905, "c": 6.449}, "sites": [["Cu", "1a", 0, 0, 0], ["In", "1b", "1/3", "2/3", 0.4507], ["S", "1a", 0, 0, 0.6334], ["S", "1b", "1/3", "2/3", 0.0779]], "relaxed_in": "r²SCAN", "starting_structure": "a calculated one from the Materials Project"}, "ground_state": {"method": "r²SCAN", "program": "our DFT code", "energy_above_hull_meV_per_atom": 84, "magnetic_order": "none"}, "notes_on_the_results": {"notes": ["The remaining notes are on the crystal's structure and ground state.", "The crystal lies 84 meV per atom above another structure of this formula, a measured one (COD 9009929) in space group I-42d."]}, "run_times": {"this_property": ["Our DFT code, r²SCAN single point with Bader charges (4 atoms, 3,087 k-points): 30 s on 4 vCPUs (AMD EPYC)."]}}